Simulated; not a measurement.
{"formula": "La3RuAl3Ge2", "space_group": "P-62m", "property": "relaxed structure and formation energy", "method": {"name": "r²SCAN", "program": "dft", "known_error": "On alloys and other crystals with few anions or none in our tests, it missed measured formation enthalpies by 0.05 eV per atom and volumes by 1.5% on average. Its competing phases and elements may have used any of our builds. Put on one zero, their energies agreed within 0.13 meV per atom in nine of ten, but about one magnetic run in fifty ended in another state."}, "notes": ["A learned potential took the relaxation's first steps, and DFT finished it. No distortion of lower symmetry was looked for, except any that an order of spins or orbitals brings, so the crystal may be unstable against one.", "The hull is built from a list of measured and predicted phases of these elements, in the same method. Most of those were relaxed by a learned potential and then loosely by DFT, which in a few left the potential's cell as it was.", "In our tests the cohesive energies of 22 transition metals missed by 0.4 eV per atom on average, and a compound carries its elements' errors in proportion.", "The states at the Fermi level are averaged over about 0.1 eV.", "The formation energy is relative to double hcp La, hcp Ru, fcc Al and diamond Ge.", "Our list of phases has no other structure of this formula, so none was compared."], "structure": {"cell": {"a": 7.273, "c": 4.434}, "sites": [["La", "3f", 0.4071, 0, 0], ["Ru", "1a", 0, 0, 0], ["Al", "3g", 0.7832, 0, 0.5], ["Ge", "2d", "1/3", "2/3", 0.5]], "relaxed_in": "r²SCAN", "before_relaxation": {"source": "a calculated one from the Alexandria database", "space_group": "P-62m", "cell": {"a": 7.267, "c": 4.439}, "sites": [["La", "3f", 0.4074, 0, 0], ["Ru", "1a", 0, 0, 0], ["Al", "3g", 0.7804, 0, 0.5], ["Ge", "2d", "1/3", "2/3", 0.5]]}}, "values": {"formation_energy_eV_per_atom": -0.765, "energy_above_hull_meV_per_atom": 72, "cohesive_energy_eV_per_atom": 4.83, "band_gap_eV": 0.0, "states_at_fermi_level_per_eV_per_atom": 0.45, "unenhanced_sommerfeld_coefficient_mJ_per_K2_per_mol_of_atoms": 1.07, "density_g_per_cm3": 6.08, "volume_Å3_per_atom": 22.57, "magnetic_order": "none", "dimensions_of_bonding": 3, "is_polar": false, "nearest_neighbours_Å": {"Ru–Al": 2.72, "Al–Ge": 2.94, "La–Ru": 2.96}, "neighbours": {"La": "1 Ru at 2.96 Å, 4 Ge at 3.13 Å, 6 Al (4 at 3.39 and 2 at 3.52 Å) and 4 La at 3.82 Å", "Ru": "6 Al at 2.72 Å and 3 La at 2.96 Å", "Al": "2 Ru at 2.72 Å, 2 Al at 2.73 Å, 2 Ge at 2.94 Å and 6 La (4 at 3.39 and 2 at 3.52 Å)", "Ge": "3 Al at 2.94 Å and 6 La at 3.13 Å"}, "lowest_mixture_of_other_formulas": [{"formula": "La4Ge3", "space_group": "I-43d", "share_of_atoms": 0.389, "formation_energy_eV_per_atom": -0.974, "structure_is_by_analogy": true}, {"formula": "RuAl2", "space_group": "Fddd", "share_of_atoms": 0.333, "formation_energy_eV_per_atom": -0.769, "structure_is_from": "the Materials Project"}, {"formula": "La3Al2Ge2", "space_group": "Immm", "share_of_atoms": 0.194, "formation_energy_eV_per_atom": -0.808, "structure_is_from": "our own calculations"}, {"formula": "LaAl2", "space_group": "Fd-3m", "share_of_atoms": 0.083, "formation_energy_eV_per_atom": -0.541, "structure_is_from": "the Materials Project"}], "energy_above_that_mixture_meV_per_atom": 72}, "notes_on_the_results": {"notes": ["No lower state came from starting with parallel or opposed spins."]}, "run_times": {"relaxation_and_ground_state": ["The learned potential PET-MAD, first guess at the structure, which DFT may not use (9 atoms): 10 s on 4 vCPUs (AMD EPYC).", "r²SCAN single point, 8 runs: from 12 s (9 atoms, 200 k-points, light settings) to 26 s (18 atoms, 100 k-points, spin-polarised, light settings) on 4 vCPUs (AMD EPYC), summing to 2.4 min.", "r²SCAN single point, 2 runs (18 atoms, 144 k-points, spin-polarised, light settings): 20 to 24 s each on 16 vCPUs (AMD EPYC).", "r²SCAN relaxation (9 atoms, 225 k-points, 5 steps): 27 s on 4 vCPUs (AMD EPYC).", "r²SCAN single point with band energies (9 atoms, 324 k-points, bands at 116 k-points): 14 s on 16 vCPUs (AMD EPYC).", "Together these used 28 vCPU-minutes."]}}